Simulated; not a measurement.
{"formula": "Bi2Te3", "space_group": "R-3m", "property": "point defect", "of": {"defect": "Pb on Bi's site"}, "method": {"name": "DD-RSH-CAM supercell at one k-point, with the atoms relaxed from where r²SCAN+rVV10 left them after a search in PBEsol, and corrected for its size, with r²SCAN+rVV10's changes of energy in a larger supercell of 95 atoms", "program": "VASP 6.6.1, with our DFT code for the band gap and the permittivities, and pydefect 0.10.1 for the correction", "known_error": "Four deep acceptors' levels were 0.4 to 1.2 eV deeper than measured; those tests had no larger supercell and no relaxation in the hybrid."}, "notes": ["Charges from +1 to −1 were calculated, in a supercell of 50 atoms whose images lie 11.6 Å apart. There, at one mean-value k-point, away from Γ, VASP relaxed twelve defect structures with PBEsol, and then, with r²SCAN+rVV10, the best at each charge that the defect held. A relaxation stops, often at its first step in the second functional, once it is predicted to gain under 4 meV more in the first or 8 meV in the second, and that gain is counted. One that runs out of steps may have up to 50 meV left. The size correction (after Kumagai and Oba) uses a static permittivity of 23 to 101 by axis.", "Spin–orbit coupling is left out, and could move a level in the 6p shell of Pb by half an eV or more, though hardly one in its 6s shell.", "Only the nearest neighbours are listed, so longer bonds may be left out.", "A shallow level's depth isn't the hybrid's own, since the model takes its mass and permittivity from the study in r²SCAN.", "The remaining notes are on the crystal's structure and ground state.", "The ground state's two gaps alone don't show whether spin–orbit coupling has inverted the bands.", "Without spin–orbit coupling, the gap in r²SCAN+rVV10 of a compound of Pb, Bi or Po can be far wider than the real one, as it is in PbTe and Bi₂Te₃.", "With spin–orbit coupling a gap in r²SCAN+rVV10 is usually too narrow, unless the bands are inverted, so it needn't be nearer the real one than the gap without."], "caution": "Some of these results are doubtful; see the notes after them.", "structure": {"cell": {"a": 4.393, "c": 31.468}, "sites": [["Bi", "6c", 0, 0, 0.3982], ["Te", "3a", 0, 0, 0], ["Te", "6c", 0, 0, 0.2141]], "relaxed_in": "r²SCAN+rVV10", "starting_structure": "a measured one from the Crystallography Open Database"}, "values": {"host_band_gap_eV": 0.72, "stable_charges": [0, -1], "transition_levels": [{"charges": "0/-1", "above_valence_band_eV": 0.0, "below_conduction_band_eV": 0.72, "kind": "shallow acceptor"}]}, "ground_state": {"method": "r²SCAN+rVV10", "program": "our DFT code", "energy_above_hull_meV_per_atom": 0, "magnetic_order": "none"}, "notes_on_the_results": {"notes": ["VASP then relaxed the perfect cell and two of the defect's structures in DD-RSH-CAM, on the same lattice but without dispersion forces. The perfect cell's atoms moved by up to 0.03 Å, which gained 0.02 eV, and the defect's structures were given the same moves beforehand. The valence-band top is the perfect cell's highest level, moved by r²SCAN's step from its k-point to the true top. The gap of 0.72 eV is DD-RSH-CAM's by our DFT code on r²SCAN's structure, plus the 0.01 eV by which relaxing widened it at the cell's k-point. These values leave out spin–orbit coupling, which narrows the ground state's gap by 0.63 eV. DD-RSH-CAM's share of exact exchange falls from 100% at short range to 4% at long range, which is the inverse of the crystal's electronic permittivity, and is half way between at 0.4 Å.", "With r²SCAN+rVV10, VASP also relaxed the states that are stable or nearly so in a larger supercell, of 95 atoms whose images lie 15.2 Å apart, and corrected them likewise. That changed their energies by +0.02 eV at −1. DD-RSH-CAM wasn't run in that cell, and its energies at those charges are given the same changes.", "As the Fermi level rises through the gap, the defect's charge goes from 0 to −1. (0/−1) is shallow: no deeper state of its hole was found, and a hydrogen-like model with a calculated band mass of 0.23 free-electron masses binds it by under 0.01 eV. No positive state was found to be stable in the gap.", "Counting from the valence-band top, the study from r²SCAN+rVV10's energies, in HSE06's gap of 0.9 eV, has (0/−1) shallow, under 0.01 eV from the valence-band top by a hydrogen-like model.", "At a charge of −1, it has 6 Te at 3.14 to 3.33 Å, where Bi had 6 Te at 3.05 to 3.25 Å.", "In DD-RSH-CAM some of the charge is in a band at a charge of 0, so that state is left out.", "The defect's own relaxation in DD-RSH-CAM gained 0.01 eV at −1.", "These further numbers aren't settled. A state at a charge of 0 isn't counted, since some of the charge is in a band. If it is counted, then by DD-RSH-CAM's own states, at 0 and −1, (0/−1) lies 0.03 eV above the valence-band top. The energy of so spread a hole depends on the cell. At its one k-point, the perfect crystal's highest filled level lies 0.14 eV below the valence-band top, and the hole gains up to 0.07 eV by exchange with itself.", "The remaining notes are on the crystal's structure and ground state.", "Learned potentials relaxed some other structures of this formula and put them higher, and DFT didn't calculate them, so one may still be lower."]}, "run_times": {"this_property": ["Our DFT code, r²SCAN DFPT permittivity and Born charges with their ground state (5 atoms, 338 k-points, 1,352-point k-mesh for the density and further k-points of its own for the field's response): 90 s on 4 vCPUs (AMD EPYC 9R45).", "Our DFT code, RPA@r²SCAN dielectric matrix at one q-point with its ground state (5 atoms, 4 k-points, 731 empty bands, 150 eV screening cutoff): 7 s on 16 vCPUs (AMD EPYC).", "Our DFT code, DD-RSH-CAM single point (5 atoms, 100 k-points): 30 s on 16 vCPUs (AMD EPYC).", "Our DFT code, DD-RSH-CAM's screened stand-in single point with band energies (5 atoms, 100 k-points, bands at 6 k-points): 78 s on 16 vCPUs (AMD EPYC).", "Our DFT code, r²SCAN single point, 2 runs (5 atoms): 4 s (64 k-points) and 5 s (338 k-points) on 4 vCPUs (AMD EPYC).", "Our DFT code, r²SCAN single point with band energies, 3 runs (5 atoms): from 5 s (144 k-points, bands at 23 k-points) to 10 s (144 k-points, bands at 94 k-points) on 4 vCPUs (AMD EPYC), summing to 21 s.", "Our DFT code, HSE06 single point with band energies (5 atoms, 100 k-points, bands at 6 k-points): 66 s on 16 vCPUs (AMD EPYC).", "Our DFT code, r²SCAN DFPT Γ-point phonons, permittivity and Born charges with their ground state (5 atoms, 338 k-points, 3,136-point k-mesh for the density and further k-points of its own for the field's response): 84 s on 16 vCPUs (AMD EPYC).", "pydefect, finite-size charge corrections, 13 runs: 2 to 3 s each on 4 vCPUs (AMD EPYC), summing to 32 s.", "Its runs, timed or not, include those on the perfect crystal, and the semilocal search for the defect's structures."]}}